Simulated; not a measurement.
{"formula": "Co3S4", "space_group": "C2/m", "property": "band gap", "method": {"name": "HSE06, without phonons or spin–orbit coupling", "program": "dft", "known_error": "In our tests on 44 magnetic insulators of 3d metals, HSE06 missed the measured gap, mostly an edge of absorption, by 0.7 eV on average, and was usually too wide."}, "notes": ["Whether the gap is direct is judged in the zone of the magnetic cell, which is twice as large as the crystal's primitive cell and folds its bands.", "HSE06 can open a false gap in a magnetic chalcogenide, pnictide or intermetallic compound of V, Cr, Fe, Co or Ni that is really a metal, or make a real gap far too wide: in one of our tests three times the measured one.", "The remaining notes are on the crystal's structure and ground state.", "r²SCAN's large moments can open a gap in a chalcogenide or pnictide of Fe, Co or Ni that is really a metal, as FeSe is, though a real gap may also be over twice as wide.", "r²SCAN can choose the wrong magnetic order, or give one to a crystal that really has none."], "structure": {"cell": {"a": 11.992, "b": 3.363, "c": 5.825, "beta": 119.85}, "sites": [["Co", "2a", 0, 0, 0], ["Co", "4i", 0.2578, 0, 0.2679], ["S", "4i", 0.1356, 0, 0.4599], ["S", "4i", 0.3608, 0, 0.0252]], "relaxed_in": "r²SCAN", "starting_structure": "a calculated one from the Alexandria database"}, "values": {"band_gap_eV": 1.21, "gap_type": "indirect", "least_direct_gap_eV": 1.3}, "ground_state": {"method": "r²SCAN", "program": "dft", "energy_above_hull_meV_per_atom": 65, "band_gap_eV": 0.24, "magnetic_order": "antiferromagnetic"}, "notes_on_the_results": {"notes": ["The remaining notes are on the crystal's structure and ground state.", "The crystal lies 65 meV per atom above another structure of this formula, a measured one (COD 1011005) in space group Fd-3m."]}, "run_times": {"this_property": ["HSE06 single point with band energies (14 atoms, 36 k-points, bands at 9 k-points, spin-polarised): 31 s on 16 vCPUs (AMD EPYC)."]}}